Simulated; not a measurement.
{"formula": "TiTaSnC", "space_group": "P-6m2", "property": "relaxed structure and formation energy", "method": {"name": "r²SCAN", "program": "dft", "known_error": "On alloys and other crystals with few anions or none in our tests, it missed measured formation enthalpies by 0.05 eV per atom and volumes by 1.5% on average. Its competing phases and elements may have used any of our builds. Put on one zero, their energies agreed within 0.13 meV per atom in nine of ten, but about one magnetic run in fifty ended in another state."}, "notes": ["A learned potential took the relaxation's first steps, and DFT finished it. No distortion of lower symmetry was looked for, except any that an order of spins or orbitals brings, so the crystal may be unstable against one.", "The values with spin–orbit coupling rest on a further run, with no atom moved. All the others leave it out.", "The hull is built from a list of measured and predicted phases of these elements, in the same method. Most of those were relaxed by a learned potential and then loosely by DFT, which in a few left the potential's cell as it was.", "In our tests the cohesive energies of 22 transition metals missed by 0.4 eV per atom on average, and a compound carries its elements' errors in proportion.", "The states at the Fermi level are averaged over about 0.1 eV.", "A label such as Sn1 counts that element's sites, in the structure's order.", "Our list of phases has no other structure of this formula, so none was compared.", "r²SCAN puts grey tin, the reference for Sn, about 0.1 eV per atom too far below white tin, the metal (against the real difference in Mehl et al., arXiv:2010.07168). So a metal's formation energy can be about 0.1 eV too high for each Sn atom, as our fit to measured intermetallics also finds, with a wide scatter. That changes its energy above the hull only where elemental Sn is a competing phase."], "values": {"formation_energy_eV_per_atom": -0.604, "energy_above_hull_meV_per_atom": 58, "cohesive_energy_eV_per_atom": 6.48, "band_gap_eV": 0.0, "states_at_fermi_level_per_eV_per_atom": 0.55, "unenhanced_sommerfeld_coefficient_mJ_per_K2_per_mol_of_atoms": 1.3, "density_g_per_cm3": 9.86, "volume_Å3_per_atom": 15.14, "magnetic_order": "none", "formation_energy_with_spin_orbit_eV_per_atom": -0.604, "band_gap_with_spin_orbit_eV": 0.0, "states_at_fermi_level_with_spin_orbit_per_eV_per_atom": 0.57, "dimensions_of_bonding": 3, "is_polar": false, "nearest_neighbours_Å": {"Ti–C": 2.14, "Ta–C": 2.2, "Ti–Sn": 2.95, "Ta–Sn": 2.96}, "neighbours": {"Ti": "3 C at 2.14 Å, 3 Sn at 2.95 Å, 3 Ta at 2.96 Å and 6 Ti at 3.17 Å", "Ta": "3 C at 2.20 Å, 3 Sn at 2.96 Å, 3 Ti at 2.96 Å and 6 Ta at 3.17 Å", "Sn1": "6 Ta at 2.96 Å and 6 Sn at 3.17 Å [anticuboctahedron]", "Sn2": "6 Ti at 2.95 Å and 6 Sn at 3.17 Å [anticuboctahedron]", "C": "3 Ti at 2.14 Å and 3 Ta at 2.20 Å [CTi₃Ta₃ octahedron, angles 86 to 96°]"}, "lowest_mixture_of_other_formulas": [{"formula": "Ti2SnC", "space_group": "P6_3/mmc", "share_of_atoms": 0.5, "formation_energy_eV_per_atom": -0.8, "structure_is_from": "the Materials Project"}, {"formula": "Ta2C", "space_group": "P-3m1", "share_of_atoms": 0.375, "formation_energy_eV_per_atom": -0.698, "structure_is_from": "the Materials Project"}, {"formula": "Sn", "share_of_atoms": 0.125}], "energy_above_that_mixture_meV_per_atom": 58}, "structure": {"cell": {"a": 3.168, "c": 13.929}, "sites": [["Ti", "2g", 0, 0, 0.3342], ["Ta", "2h", "1/3", "2/3", 0.167], ["Sn", "1a", 0, 0, 0], ["Sn", "1d", "1/3", "2/3", 0.5], ["C", "2i", "2/3", "1/3", 0.2548]], "relaxed_in": "r²SCAN", "before_relaxation": {"source": "a calculated one from the Open Quantum Materials Database", "space_group": "P-6m2", "cell": {"a": 3.183, "c": 13.997}, "sites": [["Ti", "2g", 0, 0, 0.3346], ["Ta", "2h", "1/3", "2/3", 0.1684], ["Sn", "1a", 0, 0, 0], ["Sn", "1d", "1/3", "2/3", 0.5], ["C", "2i", "2/3", "1/3", 0.2552]]}}, "notes_on_the_results": {"notes": ["Through its 3 C, Ti shares edges with 3 Ta, and corners with 6 Ti (Ti–C–Ti 96°) and 3 Ta. Through its 3 C, Ta shares edges with 3 Ti, and corners with 3 Ti and 6 Ta (Ta–C–Ta 92°). That count leaves out Sn.", "The formation energy is relative to ω-Ti (lower in r²SCAN than its usual form), bcc Ta, grey Sn and graphite.", "No lower state came from starting with parallel or opposed spins."]}, "run_times": {"relaxation_and_ground_state": ["The learned potential PET-MAD, first guess at the structure, which DFT may not use (8 atoms): 10 s on 4 vCPUs (AMD EPYC).", "r²SCAN single point, 11 runs: from 10 s (8 atoms, 484 k-points, light settings) to 48 s (16 atoms, 242 k-points, spin-polarised, light settings) on 4 vCPUs, summing to 4.0 min.", "r²SCAN single point, 2 runs (16 atoms, spin-polarised, light settings): 11 s (216 k-points) and 22 s (288 k-points) on 16 vCPUs (AMD EPYC).", "r²SCAN relaxation (8 atoms, 432 k-points, 5 steps): 24 s on 4 vCPUs (Intel Xeon).", "r²SCAN relaxation (8 atoms, 1,024 k-points, 5 steps): 18 s on 16 vCPUs (Intel Xeon).", "r²SCAN single point with band energies (8 atoms, 432 k-points, bands at 164 k-points): 39 s on 4 vCPUs (AMD EPYC).", "r²SCAN single point with density of states (8 atoms, 243 k-points, 1,944-point k-mesh for the density of states): 32 s on 4 vCPUs (AMD EPYC).", "r²SCAN+SOC single point with density of states (8 atoms, 243 k-points, 1,944-point k-mesh for the density of states): 29 s on 16 vCPUs (Intel Xeon).", "Together these used 44 vCPU-minutes."]}}